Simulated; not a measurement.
{"formula": "Pd2SnTe", "space_group": "P2_1/c", "property": "relaxed structure and formation energy", "method": {"name": "r²SCAN", "program": "dft", "known_error": "On compounds other than oxides and halides in our tests, it missed measured formation enthalpies by 0.06 eV per atom and volumes by 1.6% on average. Its competing phases and elements may have used any of our builds. Put on one zero, their energies agreed within 0.13 meV per atom in nine of ten, but about one magnetic run in fifty ended in another state."}, "notes": ["A learned potential took the relaxation's first steps, and DFT finished it. No distortion of lower symmetry was looked for, except any that an order of spins or orbitals brings, so the crystal may be unstable against one.", "The values with spin–orbit coupling rest on a further run, with no atom moved. All the others leave it out.", "The hull is built from a list of measured and predicted phases of these elements, in the same method. Most of those were relaxed by a learned potential and then loosely by DFT, which in a few left the potential's cell as it was.", "In our tests the cohesive energies of 22 transition metals missed by 0.4 eV per atom on average, and a compound carries its elements' errors in proportion.", "The states at the Fermi level are averaged over about 0.1 eV.", "A label such as Pd1 counts that element's sites, in the structure's order.", "The formation energy is relative to fcc Pd (ferromagnetic in r²SCAN, unlike the real metal; the moments lower that metal by about 10 meV per Pd atom), grey Sn and trigonal Te.", "Our list of phases has no other structure of this formula, so none was compared."], "values": {"formation_energy_eV_per_atom": -0.452, "energy_above_hull_meV_per_atom": 8, "cohesive_energy_eV_per_atom": 3.88, "band_gap_eV": 0.0, "states_at_fermi_level_per_eV_per_atom": 0.33, "unenhanced_sommerfeld_coefficient_mJ_per_K2_per_mol_of_atoms": 0.78, "density_g_per_cm3": 8.98, "volume_Å3_per_atom": 21.21, "magnetic_order": "none", "formation_energy_with_spin_orbit_eV_per_atom": -0.443, "band_gap_with_spin_orbit_eV": 0.0, "states_at_fermi_level_with_spin_orbit_per_eV_per_atom": 0.33, "dimensions_of_bonding": 3, "is_polar": false, "nearest_neighbours_Å": {"Pd–Te": 2.65, "Pd–Sn": 2.7}, "neighbours": {"Pd1": "4 Sn at 2.72 to 2.83 Å, 2 Te at 2.77 and 2.78 Å and 3 Pd (2 at 2.97 and 1 at 3.37 Å)", "Pd2": "3 Te (1 at 2.65, 1 at 2.66 and 1 at 2.82 Å), 2 Sn at 2.70 Å and 3 Pd (2 at 2.97 and 1 at 3.37 Å)", "Sn": "6 Pd at 2.70 to 2.83 Å and 1 Sn at 3.29 Å", "Te": "5 Pd at 2.65 to 2.82 Å"}, "lowest_mixture_of_other_formulas": [{"formula": "PdSnTe", "space_group": "Pbca", "share_of_atoms": 0.45, "formation_energy_eV_per_atom": -0.449, "structure_is_from": "the Materials Project"}, {"formula": "Pd5SnTe2", "space_group": "I4/mmm", "share_of_atoms": 0.4, "formation_energy_eV_per_atom": -0.447, "structure_is_from": "Alexandria"}, {"formula": "Pd2Sn", "space_group": "Pnma", "share_of_atoms": 0.15, "formation_energy_eV_per_atom": -0.528, "structure_is_from": "the Materials Project"}], "energy_above_that_mixture_meV_per_atom": 8}, "structure": {"cell": {"a": 8.653, "b": 6.753, "c": 5.857, "beta": 97.34}, "sites": [["Pd", "4e", 0.1323, 0.2132, 0.0128], ["Pd", "4e", 0.3349, 0.7145, 0.5736], ["Sn", "4e", 0.1034, 0.593, 0.8091], ["Te", "4e", 0.364, 0.0704, 0.7701]], "relaxed_in": "r²SCAN", "before_relaxation": {"source": "a calculated one from the Alexandria database", "space_group": "P2_1/c", "cell": {"a": 8.726, "b": 6.771, "c": 5.909, "beta": 97.86}, "sites": [["Pd", "4e", 0.1362, 0.2074, 0.0145], ["Pd", "4e", 0.3345, 0.7118, 0.5794], ["Sn", "4e", 0.1019, 0.5935, 0.8146], ["Te", "4e", 0.3657, 0.0703, 0.7729]]}}, "notes_on_the_results": {"notes": ["Through its 2 Te, Pd1 shares corners with 8 Pd (Pd–Te–Pd 65 to 129°). Through its 3 Te, Pd2 shares an edge with 1 Pd, and corners with 10 Pd (Pd–Te–Pd 68 to 129°). That count leaves out Sn.", "The relaxed crystal is itself among the listed phases, one from Alexandria.", "No lower state came from starting with parallel spins."]}, "run_times": {"relaxation_and_ground_state": ["The learned potential PET-MAD, first guess at the structure, which DFT may not use (16 atoms): 10 s on 4 vCPUs (AMD EPYC).", "r²SCAN single point, 2 runs (16 atoms): 35 s (30 k-points, spin-polarised) and 37 s (96 k-points, light settings) on 4 vCPUs (Intel Xeon).", "r²SCAN single point, 3 runs (16 atoms): from 13 s (96 k-points, spin-polarised, light settings) to 37 s (280 k-points) on 16 vCPUs (Intel Xeon), summing to 65 s.", "r²SCAN relaxation (16 atoms, 120 k-points, 7 steps): 31 s on 16 vCPUs (Intel Xeon).", "r²SCAN single point with band energies (16 atoms, 126 k-points, bands at 216 k-points): 34 s on 16 vCPUs (Intel Xeon).", "r²SCAN single point with density of states (16 atoms, 60 k-points, 480-point k-mesh for the density of states): 24 s on 16 vCPUs (Intel Xeon).", "r²SCAN+SOC single point with density of states (16 atoms, 60 k-points, 480-point k-mesh for the density of states): 2.2 min on 16 vCPUs (Intel Xeon).", "Together these used 81 vCPU-minutes."]}}